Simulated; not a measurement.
{"formula": "LiFePO4", "space_group": "Cmcm", "property": "electronic permittivity and Born charges", "method": {"name": "HSE06 perturbation theory, with the ions held, on the structure from r²SCAN+U (U = 2.5 eV on Fe), in its magnetic order", "program": "dft", "known_error": "In our tests of HSE06 on 15 magnetic insulators, beside four in which it gave no value or didn't finish, the electronic permittivity was typically 6% from the measured one, and no crystal's mean error was much over 10%, except in two compounds of Eu, whose values were 20 and 51% too high."}, "notes": ["The indices and the reflectance, at normal incidence, hold well below the gap and above the vibrations, and the polarisability is by Clausius and Mossotti's relation. A single permittivity is a mean over directions, and the single index and the reflectance follow from the mean electronic permittivity. The principal indices are listed lowest first, and the birefringence is their spread.", "Tensors have x along a and y in the plane of a and b, and a Born tensor is that of the atom at its site's listed position, with a row for each direction of the field. An element's sites are numbered in the structure's order.", "The structure's stability wasn't tested in HSE06.", "The remaining notes are on the crystal's structure and ground state.", "The measured crystal that matches it was made under high pressure, and may be only metastable at normal pressure.", "A real form can lie above another if it is made at high pressure or temperature. DFT can also misrank two forms, as r²SCAN puts rutile above anatase, and hcp Co above bcc.", "In our tests on oxides, the gap in r²SCAN with a U missed measured ones by 0.5 eV on average, and was about as often too wide as too narrow.", "r²SCAN+U can choose the wrong magnetic order, or give one to a crystal that really has none."], "caution": "The crystal's structure or ground state is in some doubt; see the notes after the results.", "values": {"electronic_permittivity": 2.97, "refractive_index": 1.72, "principal_refractive_indices": [1.711, 1.725, 1.737], "birefringence": 0.026, "reflectance_below_the_gap": 0.071, "electronic_polarisability_Å3_per_formula_unit": 6.72, "electronic_permittivity_tensor": [[2.98, 0, 0], [0, 3.02, 0], [0, 0, 2.93]], "born_charges_e": [{"site": "Li", "mean": 1.12, "tensor": [[1.04, 0, 0], [0, 1.15, 0], [0, 0, 1.16]]}, {"site": "Fe", "mean": 2.43, "tensor": [[2.4, 0, 0], [0, 2.65, 0.18], [0, -0.33, 2.22]]}, {"site": "P", "mean": 3.59, "tensor": [[3.72, 0, 0], [0, 3.71, 0], [0, 0, 3.35]]}, {"site": "O1", "mean": -1.73, "tensor": [[-1.17, 0, 0], [0, -2.09, -0.57], [0, -0.63, -1.93]]}, {"site": "O2", "mean": -1.84, "tensor": [[-2.41, 0.63, 0], [0.6, -1.67, 0], [0, 0, -1.44]]}]}, "measured": ["Measured on LiFePO4 (triphylite, Pnma): refractive index 1.695 (at 589 nm, middle principal value).", "Measured on LiFePO4 (triphylite, Pnma): refractive index 1.696 (at 589 nm, least principal value).", "Measured on LiFePO4 (triphylite, Pnma): refractive index 1.694 (at 589 nm, least principal value).", "Measured on LiFePO4 (triphylite, Pnma): size of the birefringence 0.007 (at 589 nm).", "Measured on LiFePO4 (triphylite, Pnma): size of the birefringence 0.008."], "structure": {"cell": {"a": 5.588, "b": 8.252, "c": 6.15}, "sites": [["Li", "4c", 0, 0.3358, 0.25], ["Fe", "4a", 0, 0, 0], ["P", "4c", 0, 0.6494, 0.25], ["O", "8f", 0, 0.2458, 0.5449], ["O", "8g", 0.2217, 0.5349, 0.25]], "relaxed_in": "r²SCAN+U (U = 2.5 eV on Fe)", "starting_structure": "a measured one from the Crystallography Open Database"}, "ground_state": {"method": "r²SCAN+U", "program": "dft", "energy_above_hull_meV_per_atom": 12, "magnetic_order": "antiferromagnetic"}, "notes_on_the_results": {"notes": ["The remaining notes are on the crystal's structure and ground state.", "The crystal lies 12 meV per atom above another structure of this formula, a measured one (COD 4001845) in space group Pnma.", "In rougher runs, whose k-points may differ, another magnetic order lies only 1.5 meV per Fe above the one that is given, and has a gap in r²SCAN+U that is about 0.6 eV narrower."]}, "run_times": {"this_property": ["HSE06 single point (14 atoms, 3×3×3 k-mesh, spin-polarised): 52 s on 16 vCPUs (Intel Xeon).", "HSE06 DFPT permittivity and Born charges with their ground state (14 atoms, 3×3×3 k-mesh, further k-points of its own for the field's response, spin-polarised): 5.8 min on 16 vCPUs (Intel Xeon).", "Together these used 1.8 vCPU-hours."]}}